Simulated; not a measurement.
{"formula": "Pd8Sb2Se", "space_group": "C2/m", "property": "Mössbauer parameters", "of": {"nucleus": "121Sb"}, "method": {"name": "r²SCAN", "program": "dft", "known_error": "In our tests its isomer shifts missed 16 measured ones by 0.5 mm/s on average, and its quadrupole couplings missed 83 measured ones of various elements, three of them Sb's, by 10% in the median."}, "notes": ["The parameters are for atoms at rest. Velocities are for the γ ray of 37.13 keV. The coupling is eQVzz, for the ground level's tabulated quadrupole moment Q of −543 mb (Stone, IAEA, INDC(NDS)-0833, 2021).", "The isomer shift is against InSb, from the density at the nucleus by a straight line that is fitted to the measured shifts of 16 sites. In our tests that line put InSb itself at +0.47 mm/s, and not at zero. How well it ranks similar crystals hasn't been tested.", "Spin–orbit coupling is left out, which can move the gradients at and beside Sb. In our tests it moved some heavy elements' by next to nothing, and Bi's in Bi₂Se₃ by over half."], "caution": "Some of these results are doubtful; see the notes after them.", "structure": {"cell": {"a": 14.586, "b": 4.33, "c": 6.24, "beta": 111.24}, "sites": [["Pd", "4i", 0.0952, 0, 0.4347], ["Pd", "4i", 0.1636, 0, 0.9402], ["Pd", "4i", 0.3075, 0, 0.7287], ["Pd", "4i", 0.4787, 0, 0.2169], ["Sb", "4i", 0.3217, 0, 0.322], ["Se", "2a", 0, 0, 0]], "relaxed_in": "r²SCAN", "starting_structure": "a calculated one from the Alexandria database"}, "values": {"sites": {"Sb": {"isomer_shift_mm_per_s": 1.81, "quadrupole_coupling_mm_per_s": -1.54, "Vzz_1e21_V_per_m2": 3.5, "asymmetry": 0.33, "Vzz_axis": "at 23° to its shortest bond (to Pd)"}}}, "ground_state": {"method": "r²SCAN", "program": "dft", "energy_above_hull_meV_per_atom": 58, "magnetic_order": "none"}, "notes_on_the_results": {"notes": ["At Sb, a coarser mesh of k-points changes the quadrupole coupling by 0.10 mm/s.", "By Löwdin's projections, Sb's valence shell holds 1.53 s and 3.30 p electrons, of which the p orbital along the axis of Vzz holds 1.08 electrons, and the two across it 1.11 each on average. These counts move charge from anions to cations, so they compare only between sites with like neighbours, and to about 0.03 electron. In our tests an imbalance of under 0.2 electron followed the gradient poorly. In a few test crystals an s electron was worth about −19 mm/s of shift, and a p electron +1."]}, "run_times": {"this_property": ["r²SCAN single point with electric field gradients, 2 runs (11 atoms): 21 s (512 k-points) and 33 s (1,080 k-points) on 16 vCPUs (Intel Xeon).", "r²SCAN single point (11 atoms, 512 k-points): 18 s on 16 vCPUs (AMD EPYC).", "Together these used 19 vCPU-minutes."]}}